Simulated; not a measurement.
{"formula": "Mg2FeNbO6", "space_group": "R3", "property": "surface energy and band edges", "of": {"face": "(1 1 -2 0)", "terminations": ["O, with O at 0.19 Å, O at 0.32 Å and Mg2FeNb at 1.03 Å beneath it as cut", "O, with O at 0.11 Å, O at 0.28 Å and Mg2FeNb at 0.99 Å beneath it as cut"]}, "method": {"name": "r²SCAN+U (U = 2.5 eV on Fe) on a slab, with HSE06 for the band edges that are marked so", "program": "dft", "known_error": "Magnets with a gap are untested, and on ten faces of other crystals ionisation energies were on average 0.8 eV too low in r²SCAN and 0.4 eV off in HSE06, and up to 1.7 and 1.1 too low. No slab in those tests had a U."}, "notes": ["The slab was started in the crystal's magnetic order, and no other was tried at the face.", "The band edges are the crystal's own, and leave out the face's states in the gap, which either side may hold.", "The moments are sizes, for each element's outermost atoms, however deep those lie. Each is within a sphere whose radius is about 0.4 of its atom's shortest bond, so a change in that bond at the face changes the value by that alone.", "The slab's two sides differ, so its energy and stress are their means, and any pair of numbers is in the order of the terminations.", "With a U, the d or f electrons at a face may have several states, and no other was sought.", "The slab is bare and stoichiometric. A learned potential (PET-OMat) chose its cut and starting positions, from which r²SCAN+U relaxed it, with its middle held. A reconstruction may have been missed.", "The remaining notes are on the crystal's structure and ground state.", "In our tests on oxides, the gap in r²SCAN with a U missed measured ones by 0.5 eV on average, and was about as often too wide as too narrow.", "r²SCAN+U can choose the wrong magnetic order, or give one to a crystal that really has none."], "caution": "Some of these results are doubtful; see the notes after them.", "structure": {"cell": {"a": 5.14, "c": 13.893}, "sites": [["Mg", "3a", 0, 0, 0], ["Mg", "3a", 0, 0, 0.4965], ["Fe", "3a", 0, 0, 0.7126], ["Nb", "3a", 0, 0, 0.2086], ["O", "9b", 0.0366, 0.3481, 0.2705], ["O", "9b", 0.0411, 0.6827, 0.7724]], "relaxed_in": "r²SCAN+U (U = 2.5 eV on Fe)", "starting_structure": "a calculated one from the Alexandria database", "slab": {"atoms": 120, "thickness_A": 15.4, "surface_cell": {"a": 8.9, "b": 9.73, "gamma": 107.8}}}, "values": {"mean_surface_energy_J_per_m2": 1.49, "ionisation_energy_eV": [7.18, 7.21], "electron_affinity_eV": [4.3, 4.32], "ionisation_energy_hse06_eV": [7.91, 7.94], "electron_affinity_hse06_eV": [3.98, 4.01], "filled_surface_states_above_valence_top_eV": 0.83, "mean_tensile_surface_stress_averaged_over_directions_N_per_m": 1.2, "outer_atoms_move_out_from_slab_middle_A": [{"O": -0.14}, {"O": -0.07}], "moment_within_spheres_of_topmost_atoms_μB": [{"Fe": 3.76}, {"Fe": 3.77}], "their_moment_within_spheres_in_the_crystal_μB": [{"Fe": 3.92}, {"Fe": 3.92}]}, "ground_state": {"method": "r²SCAN+U", "program": "dft", "energy_above_hull_meV_per_atom": 33, "magnetic_order": "antiferromagnetic"}, "notes_on_the_results": {"notes": ["Relaxing forms new Mg–O bonds of 2.00 Å in place of severed ones.", "It moves Mg atoms by up to 1.1 Å, so the values are of a face that has rearranged, and may no longer end as it was cut.", "The cut breaks 9.7 Mg–O (2.03 to 2.18 Å), 4.9 Fe–O (1.93 to 2.19 Å) and 4.9 Nb–O (1.91 to 2.10 Å) bonds per nm², for the two new faces together."]}, "run_times": {"this_property": ["The learned potential PET-OMat, first guess at the structure, which DFT may not use (20 atoms): 8 s on 4 vCPUs (AMD EPYC).", "The learned potential PET-OMat, screening and relaxations of candidate slabs, 8 runs: from 9 s (at most 96 atoms) to 8.7 min (at most 200 atoms, 7 faces) on 16 vCPUs (AMD EPYC), summing to 25 min.", "r²SCAN+U single point, 21 runs (spin-polarised): from 8 s (20 atoms, 90 k-points) to 23 min (100 atoms, 55 k-points, cell with vacuum) on 16 vCPUs, summing to 94 min.", "r²SCAN+U single point, 3 runs (20 atoms, spin-polarised): from 28 s (48 k-points) to 74 s (56 k-points) on 4 vCPUs (Intel Xeon), summing to 2.4 min.", "r²SCAN+U single point (160 atoms, 44 k-points, spin-polarised, cell with vacuum): 27 min on 32 vCPUs (Intel Xeon).", "r²SCAN+U relaxation in a fixed cell, 2 runs (4 k-points, spin-polarised, cell with vacuum): 2.3 min (80 atoms, 6 steps) and 2.7 min (120 atoms, 8 steps) on 16 vCPUs (Intel Xeon).", "r²SCAN+U single point with band energies (120 atoms, 9 k-points, bands at 17 k-points, spin-polarised, cell with vacuum): 7.3 min on 16 vCPUs (Intel Xeon).", "r²SCAN+U single point with band energies (20 atoms, 32 k-points, bands at 1 k-point, spin-polarised): 12 s on 4 vCPUs (Intel Xeon).", "HSE06 single point with band energies (20 atoms, 32 k-points, bands at 5 k-points, spin-polarised): 2.1 min on 16 vCPUs (AMD EPYC).", "HSE06 single point (80 atoms, 4 k-points, spin-polarised, cell with vacuum): 7.2 min on 16 vCPUs (Intel Xeon).", "Together these used 52 vCPU-hours.", "These runs were for 7 cuts of its faces together."]}}